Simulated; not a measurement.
{"formula": "Ce3Au6Sn5", "space_group": "Pmmn", "property": "Mössbauer parameters", "of": {"nucleus": "197Au"}, "method": {"name": "r²SCAN", "program": "dft", "known_error": "Those of linear gold(I) were 11 to 38% too small, and those of square-planar gold(III) up to 1.9 mm/s off, most of all where the measured one is near zero. These runs use the DFT code's usual PAW data, as the ground state did."}, "notes": ["The hyperfine field rests on the calculated magnetic order, leaves out its orbital and dipolar parts, which can be as large, and isn't given as a value. It has hardly been tested at this nucleus, and may be several times off.", "Spin–orbit coupling is left out, which can move the gradients at and beside Ce, Au and Sn. In our tests it moved some heavy elements' by next to nothing, and Bi's in Bi₂Se₃ by over half.", "The gradients are those of the magnetic state, whose order, uneven filling of the orbitals or slight distortion can give a site a gradient or an asymmetry that the structure's symmetry forbids.", "Where the asymmetry is near 1, the signs and Vzz's axis say little.", "A range runs over a site's atoms, which the magnetic state makes differ.", "The line was fitted to shifts from −1.47 to +2.45 mm/s, so one outside that range may be further off.", "The remaining notes are on the crystal's structure and ground state.", "r²SCAN leaves the 4f electron of trivalent Ce at the Fermi level, which can make an insulator a metal. A partly filled 4f shell has several states in r²SCAN, and a calculation can end in one that is up to 0.1 eV per atom above the lowest.", "r²SCAN can give a metal moments that are too large, or that the real one lacks, and can choose the wrong order."], "caution": "Some of these results are doubtful; see the notes after them.", "values": {"sites": {"Au1": {"isomer_shift_mm_per_s": null, "quadrupole_splitting_mm_per_s": -0.59, "Vzz_1e21_V_per_m2": -5.44, "asymmetry": 0.33, "Vzz_axis": "along b", "contact_hyperfine_field_T": null}, "Au2": {"isomer_shift_mm_per_s": null, "quadrupole_splitting_mm_per_s": 0.73, "Vzz_1e21_V_per_m2": 6.22, "asymmetry": 0.85, "Vzz_axis": "along a", "contact_hyperfine_field_T": null}, "Au3": {"isomer_shift_mm_per_s": null, "quadrupole_splitting_mm_per_s": -1.54, "Vzz_1e21_V_per_m2": -13.2, "asymmetry": 0.8, "Vzz_axis": "at 61° to its shortest bond (to Sn)", "contact_hyperfine_field_T": null}, "Au4": {"isomer_shift_mm_per_s": null, "quadrupole_splitting_mm_per_s": 0.49, "Vzz_1e21_V_per_m2": 4.42, "asymmetry": {"from": 0.48, "to": 0.52}, "contact_hyperfine_field_T": null}}}, "structure": {"origin_choice": 2, "cell": {"a": 4.611, "b": 13.76, "c": 10.293}, "sites": [["Ce", "2a", 0.25, 0.25, 0.2435], ["Ce", "4e", 0.25, 0.5656, 0.2463], ["Au", "2b", 0.25, 0.75, 0.0374], ["Au", "2b", 0.25, 0.75, 0.438], ["Au", "4e", 0.25, 0.1037, 0.9758], ["Au", "4e", 0.25, 0.5892, 0.6188], ["Sn", "2a", 0.25, 0.25, 0.7773], ["Sn", "4e", 0.25, 0.1079, 0.5249], ["Sn", "4e", 0.25, 0.5874, 0.8785]], "relaxed_in": "r²SCAN", "starting_structure": "a calculated one from the Materials Project"}, "ground_state": {"method": "r²SCAN", "program": "dft", "energy_above_hull_meV_per_atom": 0, "magnetic_order": "ferrimagnetic", "kind_of_order_is_decided_in_this_method": false}, "notes_on_the_results": {"notes": ["The parameters are for atoms at rest. Velocities are for the γ ray of 77.3 keV. The splitting has the sign of eQVzz, for the ground level's tabulated quadrupole moment Q of +547 mb (Stone, IAEA, INDC(NDS)-0833, 2021). A site's number counts its element's sites in the structure's order.", "At Au1 the isomer shift comes out as +1.68 mm/s.", "At Au1, a coarser mesh of k-points changes the quadrupole splitting by 0.05 mm/s.", "At Au1 the calculation gives a contact hyperfine field of +0.1 T, counted as positive along the crystal's net spin moment.", "At Au2 the isomer shift comes out as +1.99 mm/s.", "At Au2 the calculation gives a contact hyperfine field of +1.2 T, counted as positive along the crystal's net spin moment.", "At Au3 the isomer shift comes out as +2.89 mm/s.", "At Au3 the calculation gives a contact hyperfine field of −2.8 to +3.8 T, counted as positive along the crystal's net spin moment.", "At Au4 the isomer shift comes out as +3.05 mm/s.", "At Au4, a coarser mesh of k-points changes the quadrupole splitting by 0.05 mm/s.", "At Au4 the calculation gives a contact hyperfine field of −4.5 to −1.3 T, counted as positive along the crystal's net spin moment.", "By Löwdin's projections in the DFT code, Au1's d orbitals hold 9.67 electrons, and dxy + dx²−y² − (dxz + dyz)/2 − dz² is +0.02, with z along the axis of Vzz; Au2's d orbitals hold 9.66 electrons, and dxy + dx²−y² − (dxz + dyz)/2 − dz² is 0.00, with z along the axis of Vzz; Au3's d orbitals hold 9.63 electrons, and dxy + dx²−y² − (dxz + dyz)/2 − dz² is +0.02, with z along the axis of Vzz. These counts move charge from anions to cations, so they compare only between sites with like neighbours, and to about 0.03 electron. A positive imbalance makes Vzz more positive, but uneven p orbitals, which aren't counted, often outweigh it.", "The isomer shift is against a source in Pt, from the density at the nucleus by a straight line that is fitted to the measured shifts of 12 sites. It misses those by nearly a fifth of their range, so the shift isn't given as a value.", "The remaining notes are on the crystal's structure and ground state.", "The magnetic order is undecided, since the lowest states are too close to rank with confidence."]}, "run_times": {"this_property": ["r²SCAN single point with electric field gradients (28 atoms, 162 k-points, spin-polarised): 6.1 min on 16 vCPUs (Intel Xeon).", "r²SCAN single point with electric field gradients on a coarser k-mesh as a check (28 atoms, 84 k-points, spin-polarised): 7.9 min on 16 vCPUs (Intel Xeon).", "r²SCAN single point, with its SCF unconverged (28 atoms, 144 k-points, spin-polarised): 36 min on 16 vCPUs (Intel Xeon).", "r²SCAN single point (28 atoms, 144 k-points, spin-polarised): 54 min on 32 vCPUs (Intel Xeon).", "Together these used 42 vCPU-hours."]}}